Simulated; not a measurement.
{"formula": "Y5Ga3", "space_group": "P4/ncc", "property": "magnetic ground state among collinear orders", "method": {"name": "r²SCAN", "program": "dft", "known_error": "On metals with no moment on V to Ni or in an f shell in our tests, it told rightly whether a magnet has a net moment or is an antiferromagnet in 4 of 7, gave moments to 7 of 18 that have no magnetic order, and made weak magnets' moments several times too large. Its competing phases and elements may have used any of our builds. Put on one zero, their energies agreed within 0.13 meV per atom in nine of ten, but about one magnetic run in fifty ended in another state."}, "notes": ["The moments are spins alone, and a site's is that within a sphere whose radius is about 0.4 of its atom's shortest bond.", "A label such as Y2 counts that element's sites, in the structure's order."], "caution": "Some of these results are doubtful; see the notes after them.", "values": {"magnetic_order": "ferromagnetic", "kind_of_order_is_decided_in_this_method": false, "net_moment_μB_per_formula_unit": 0.64, "magnetisation_T": 0.036, "site_moments_μB": {"Y2": 0.05}, "spin_polarisation_at_fermi_level_percent": -7, "list_of_orders": [{"order": "parallel spins", "energy_meV_per_magnetic_atom": 0}, {"order": "no moments", "energy_meV_per_magnetic_atom": 1.3}]}, "structure": {"origin_choice": 2, "cell": {"a": 7.644, "c": 14.175}, "sites": [["Y", "4c", 0.25, 0.25, 0.2363], ["Y", "16g", 0.0878, 0.5726, 0.3961], ["Ga", "4c", 0.25, 0.25, 0.0044], ["Ga", "8f", 0.1282, 0.8718, 0.25]], "relaxed_in": "r²SCAN", "starting_structure": "a measured one from the Crystallography Open Database"}, "ground_state": {"method": "r²SCAN", "program": "dft", "energy_above_hull_meV_per_atom": 10}, "notes_on_the_results": {"notes": ["By their coarse meshes of k-points, the list's energies can be several meV off.", "The polarisation is averaged over about 0.1 eV, and is negative since it favours the minority spin.", "The magnetic order is undecided, since the lowest states are too close to rank with confidence. One of them has no moments, and the values are for another. DFT often gives a metal weak moments that the real one lacks, so this one's may not be real.", "No state is clearly lower than this one, of those found from nine collinear starts. The list's distances and energies, per magnetic atom, are from rougher runs with fewer k-points, on the structure relaxed from parallel spins. With the full k-points, and relaxed only where that promised a gain, the best other state lies 0.9 meV per magnetic atom higher. One rougher run, whose opposed spins are slight within the atomic spheres, ended 1.6 meV per magnetic atom below parallel spins, and isn't counted among the other states. The atoms that count as magnetic here are 4/5 of the Y."]}}